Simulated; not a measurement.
{"formula": "Rb2KMnO4", "space_group": "Imm2", "property": "electric field gradients and quadrupole couplings", "method": {"name": "r²SCAN+U (U = 1.7 eV on Mn)", "program": "dft", "known_error": "In our tests on 74 crystals, none a known magnet or with a U, 83 quadrupole couplings lay typically 10% from the measured ones, but small ones can be far off, and in four salts with nearly degenerate d orbitals Fe's Mössbauer splittings were mostly 1.6 to 3 times too large."}, "notes": ["The gradients are for atoms at rest. Vzz is the tensor's principal value of largest size. A coupling is the size of eQVzz/h, for the isotope's tabulated quadrupole moment Q (Stone, IAEA, INDC(NDS)-0833, 2021). A site's number counts its element's sites in the structure's order.", "The gradients are those of the magnetic state, whose order, uneven filling of the orbitals or slight distortion can give a site a gradient or an asymmetry that the structure's symmetry forbids. Where it makes a site's atoms differ, the largest is given. An NQR line leaves out the hyperfine field of that order, which would split it.", "The remaining notes are on the crystal's structure and ground state.", "In our tests on oxides, the gap in r²SCAN with a U missed measured ones by 0.5 eV on average, and was about as often too wide as too narrow.", "r²SCAN+U can choose the wrong magnetic order, or give one to a crystal that really has none."], "caution": "The crystal's structure or ground state is in some doubt; see the notes after the results.", "values": {"sites": {"Rb": {"Vzz_1e21_V_per_m2": 7.64, "asymmetry": 0.68, "isotope": "87Rb", "quadrupole_coupling_size_MHz": 24.7, "highest_NQR_line_MHz": 13.3}, "K": {"Vzz_1e21_V_per_m2": -1.82, "asymmetry": 0.36, "isotope": "39K", "quadrupole_coupling_size_MHz": 2.65, "highest_NQR_line_MHz": 1.35}, "Mn": {"Vzz_1e21_V_per_m2": 0.78, "asymmetry": 0.15, "Vzz_axis": "along c", "isotope": "55Mn", "quadrupole_coupling_size_MHz": 6.21, "highest_NQR_line_MHz": 1.85}, "O1": {"Vzz_1e21_V_per_m2": 7.33, "asymmetry": 0.04, "isotope": "17O", "quadrupole_coupling_size_MHz": 4.54, "highest_NQR_line_MHz": 1.36}, "O2": {"Vzz_1e21_V_per_m2": 6.71, "asymmetry": 0.05, "isotope": "17O", "quadrupole_coupling_size_MHz": 4.15, "highest_NQR_line_MHz": 1.25}}}, "structure": {"cell": {"a": 6.122, "b": 8.209, "c": 6.43}, "sites": [["Rb", "4d", 0, 0.2406, 0], ["K", "2a", 0, 0, 0.4896], ["Mn", "2b", 0, 0.5, 0.555], ["O", "4c", 0.2776, 0, 0.211], ["O", "4d", 0, 0.3277, 0.4101]], "relaxed_in": "r²SCAN+U (U = 1.7 eV on Mn)", "starting_structure": "a calculated one, made by putting other elements into a structure from the Materials Project or the Crystallography Open Database and relaxing it with the learned potential PET-OMat"}, "ground_state": {"method": "r²SCAN+U", "program": "dft", "energy_above_hull_meV_per_atom": 59, "magnetic_order": "ferromagnetic", "kind_of_order_is_decided_in_this_method": false}, "notes_on_the_results": {"notes": ["By Löwdin's projections, Mn's d orbitals hold 5.11 electrons, and dxy + dx²−y² − (dxz + dyz)/2 − dz² is +0.01, with z along the axis of Vzz. These counts move charge from anions to cations, so they compare only between sites with like neighbours, and to about 0.03 electron. A positive imbalance makes Vzz more positive, but uneven p orbitals, which aren't counted, often outweigh it.", "The remaining notes are on the crystal's structure and ground state.", "The magnetic order is undecided, since the lowest states are too close to rank with confidence.", "The gap depends on the order: in r²SCAN+U and on the same k-points, another state, with opposed spins and no net moment, has a gap that is 0.15 eV wider.", "The electrons with a U may settle in several states, and this is the lowest that a search found in this cell."]}, "run_times": {"this_property": ["r²SCAN+U single point with electric field gradients (8 atoms, 6×6×6 k-mesh, spin-polarised): 68 s on 4 vCPUs (Intel Xeon).", "r²SCAN+U single point (8 atoms, 6×6×6 k-mesh, spin-polarised): 72 s on 4 vCPUs (Intel Xeon).", "Together these used 9.3 vCPU-minutes."]}}